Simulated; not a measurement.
{"formula": "Ta5Mo4Mn", "space_group": "P4/mmm", "property": "phonon-limited electrical resistivity", "method": {"name": "Harmonic phonons and their coupling to the electrons by linear response in PBEsol, with spin–orbit coupling, and then the Boltzmann equation, whose result our own script scales to the converged plasma energy", "program": "dft", "known_error": "In our tests on 16 heavy metals it gave 0.6 to 1.3 times the measured resistivities, and typically 0.85 times."}, "notes": ["Its metals are perfectly ordered here, and a real alloy of them may not be. The resistivity is the ordered model's. Scattering by disorder is left out, and can far outweigh the phonons', so the disordered alloy's may be many times higher.", "The mesh of phonons stands for a supercell 13 Å wide. The electrons' smearing of 0.4 eV, with which the phonons were calculated, can hide a weak charge-density wave. For the sums over the Fermi surface, the phonons and their coupling were interpolated onto a much denser mesh.", "The resistivity that is given without an axis is the inverse of the conductivity's mean over directions, the mean free path is a mean too, and the plasma energy a root mean square.", "In our tests on 19 superconductors, which were without spin–orbit coupling, λ in PBEsol missed the value inferred from experiment by a factor of 1.4 on average.", "It's in PBEsol since we don't run r²SCAN's linear response with spin–orbit coupling."], "caution": "Some of these results are doubtful; see the notes after them.", "values": {"resistivity_300K_microohm_cm": 5.4, "resistivity_by_axis_300K_microohm_cm": {"a": 4.8, "c": 7.5}, "resistivity_rise_300K_percent_per_K": 0.37, "resistivity_77K_microohm_cm": 0.69, "resistivity_of_8nm_wire_along_best_of_three_axes_300K_microohm_cm": 14, "current_weighted_mean_free_path_300K_nm": 16, "drude_lifetime_300K_fs": 20, "electronic_thermal_conductivity_by_wiedemann_franz_300K_W_per_m_K": 130, "plasma_energy_eV": 6.6, "plasma_energy_by_axis_eV": {"a": 7.0, "c": 5.8}, "root_mean_square_fermi_speed_1e6_m_per_s": 0.74, "states_of_both_spins_at_fermi_level_per_eV_per_atom": 0.49, "electron_phonon_coupling_lambda": 0.22, "transport_electron_phonon_coupling": 0.21, "phonon_energy_below_which_half_of_the_transport_coupling_lies_meV": 22, "phonon_energy_below_which_half_of_the_resistivity_at_77K_lies_meV": 18}, "structure": {"cell": {"a": 3.184, "c": 15.96}, "sites": [["Ta", "1a", 0, 0, 0], ["Ta", "2g", 0, 0, 0.2037], ["Ta", "2g", 0, 0, 0.4061], ["Mo", "2h", 0.5, 0.5, 0.1016], ["Mo", "2h", 0.5, 0.5, 0.3047], ["Mn", "1d", 0.5, 0.5, 0.5]], "relaxed_in": "r²SCAN", "starting_structure": "a calculated one from the Alexandria database"}, "ground_state": {"method": "r²SCAN", "program": "dft", "energy_above_hull_meV_per_atom": 27, "magnetic_order": "none"}, "notes_on_the_results": {"notes": ["The values aren't for the structure given, but for the one to which it relaxes again in PBEsol without spin–orbit coupling, where its volume is 1.9% smaller.", "The density of states is averaged over much less than 0.1 eV, and a mean over that range differs from it.", "In μΩ cm, the resistivity is 1207 times the transport coupling, λ_tr, over the square of the plasma energy in eV, times 0.94 for how fully 300 K excites the phonons, and times 1.00 for the rest: the current favours the states that scatter least, and the bands change within kT of the Fermi level. The rise with temperature and the value at 77 K are by Ziman's formula, which at 77 K lay 10 to 80% above the full Boltzmann equation in our tests.", "The wire is a square one along a, the best of three directions at right angles, whose walls scatter every electron diffusely. Wires in other directions may differ: in our two tests on cubic metals, they gave up to 7% more in NiAl, and about twice as much in ReO₃.", "The mean free path isn't scaled to the converged plasma energy, and its convergence with the mesh for the Fermi surface wasn't checked. With an eighth of the points on the mesh for the Fermi surface, the resistivity comes out within 1%, and the wire's differs by under 1%. The full mesh's density of states is within 3% of the converged one. The phonons' own mesh wasn't refined. At q = (0, 0, 0.5), q = (0.5, 0, 0.5) and q = (0.5, 0.5, 0.5) in the reciprocal axes of the cell that is given, where a distortion would double the primitive cell, the phonons are merely interpolated, so an instability there could be missed."]}, "run_times": {"this_property": ["PBEsol single point, 2 runs (10 atoms): 5 s (50 k-points) and 19 s (576 k-points) on 4 vCPUs (Intel Xeon).", "PBEsol relaxation (10 atoms, 256 k-points, 6 steps): 11 s on 4 vCPUs (Intel Xeon).", "PBEsol+SOC DFPT electron–phonon coupling with its ground state, Boltzmann resistivity and Eliashberg equations (10 atoms, 432 k-points, 16-point q-mesh, 8,192-point fine k- and q-mesh): 79 min on 60 vCPUs (Intel Xeon).", "Together these used 79 vCPU-hours."]}}